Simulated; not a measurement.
{"material": "β-Al₀.₇₅In₀.₂₅GaO₃/β-Al₀.₇₅Ga₁.₂₅O₃ on β-Al₀.₇₅In₀.₂₅GaO₃(010)", "family": "junctions of β-Ga₂O₃'s alloys", "design": {"substrate": "beta-Al0.75In0.25GaO3", "face": "010", "first": "beta-Al0.75In0.25GaO3", "second": "beta-Al0.75Ga1.25O3"}, "junction": "β-Al₀.₇₅In₀.₂₅GaO₃/β-Al₀.₇₅Ga₁.₂₅O₃ on β-Al₀.₇₅In₀.₂₅GaO₃(010)", "structure": "β-gallia", "substrate": "β-Al₀.₇₅In₀.₂₅GaO₃", "face": "(010)", "method": {"program": "dft", "version": "0.2.0 for most permittivities and relaxations of superlattices", "settings": "PAW at 520 eV. Each layer is relaxed in r²SCAN as a strained bulk crystal. Its band edges are those of a dielectric-dependent hybrid, which is PBE0 with its share of exact exchange set once to the inverse of the layer's electronic permittivity in r²SCAN. r²SCAN adds the shifts from a finer k-mesh and from spin–orbit coupling. The potentials at the atoms of an r²SCAN superlattice line up the two layers, whose middles are held while the interfaces relax, and the barriers are the mean of its two interfaces'."}, "check_against_measurements": {"summary": "The barrier for electrons was compared with 10 measured junctions of β-(Al,Ga)₂O₃ on β-Ga₂O₃ (Bhuiyan et al., 2020, 2021 and 2023; Wakabayashi et al., 2018), each a valence offset from photoemission plus measured gaps, with up to 52% Al, which was rounded to eighths. Its mean error was 0.07 eV in a value and 0.12 eV in a change between two junctions, but nine of the ten come from one laboratory and are uncertain by 0.15 to 0.2 eV, and four are on (100), which isn't offered here since its calculated value depends by up to 0.2 eV on where the alloy's cell is cut. The barrier for holes, on which the type of alignment rests, failed its check, and the face's effect, alloys with In or more Al, other substrates and the gaps are unchecked.", "properties": {"barrier for electrons": {"bar": "met", "least_change_taken_as_resolved": "0.2 eV"}}, "failed": {"barrier for holes": "an error in a change of 0.133 eV, against a bar of 0.06 and 0.125 for predicting no change"}}, "warnings": "An alloy is one small ordered cell, the interfaces are undoped, and the atoms don't vibrate. Whether a layer could be grown, or would relax its strain, separate or take another structure, is untested.", "definitions": "The barrier for electrons is the second layer's conduction edge less the first's, and that for holes is the first's valence edge less the second's. Of the four methods, the last is the result, and the only one that the check against measurements speaks of. The substrate only sets the lattice in the plane. Strain is positive under tension, against a lattice that in an alloy is interpolated linearly between calculated ones.", "barriers_from_the_first_layer_into_the_second_eV": {"r²SCAN": {"electrons": 0.215, "holes": -0.034}, "HSE06": {"electrons": 0.234, "holes": -0.024}, "dielectric-dependent hybrid": {"electrons": 0.246, "holes": -0.008}, "that hybrid with spin–orbit coupling": {"electrons": 0.246, "holes": -0.008}}, "calculated_alignment": "between straddling and staggered, as one barrier is under 0.1 eV", "layers": [{"material": "β-Al₀.₇₅In₀.₂₅GaO₃", "is_an_ordered_model_of_an_alloy": true, "strains_along_the_cell_vectors_in_the_plane_percent": [0.0, 0.0], "principal_strains_in_the_plane_percent": [0.0, 0.0], "strain_along_the_growth_percent": -0.49, "mean_bonds_A": {"In–O": 2.13, "Al–O": 1.947, "Ga–O in tetrahedra": 1.844}, "electronic_permittivity_r2scan": 3.49, "share_of_exact_exchange": 0.287, "orbitals_of_the_edges_r2scan": {"valence": {"O 2p": 0.982, "Ga 3d": 0.01}, "conduction": {"O 2s": 0.294, "O 2p": 0.073, "In 5s": 0.153, "Al 3s": 0.122, "Ga 4s": 0.344, "Ga 4p": 0.009}}, "gap_eV": {"r²SCAN": 3.335, "HSE06": 4.442, "dielectric-dependent hybrid": 5.547, "that hybrid with spin–orbit coupling": 5.548}, "structure_before_relaxing_A": {"symbols": ["O", "O", "O", "O", "O", "O", "O", "O", "O", "O", "O", "O", "In", "Al", "Al", "Al", "Ga", "Ga", "Ga", "Ga"], "cell": [[5.79, 0.0, 0.0], [-2.845791, 11.933369, 0.0], [0.0, 0.0, 3.037]], "positions": [[0.167344, 1.969006, 0.0], [2.767448, 2.064473, 0.0], [0.076518, 5.918951, 0.0], [2.867691, 6.014418, 0.0], [0.176761, 9.868896, 0.0], [2.776865, 9.964363, 0.0], [4.290587, 0.047733, 1.5185], [1.599656, 3.902212, 1.5185], [4.19976, 3.997679, 1.5185], [-1.255551, 7.93569, 1.5185], [1.344553, 8.031157, 1.5185], [-1.346378, 11.885636, 1.5185], [3.004371, 4.057345, 0.0], [-0.060162, 7.876024, 0.0], [1.362733, 1.909339, 1.5185], [1.581476, 10.02403, 1.5185], [4.346929, 1.074003, 0.0], [-1.40272, 10.859366, 0.0], [0.020176, 4.892681, 1.5185], [2.924033, 7.040688, 1.5185]]}, "structure_after_relaxing_A": {"symbols": ["O", "O", "O", "O", "O", "O", "O", "O", "O", "O", "O", "O", "In", "Al", "Al", "Al", "Ga", "Ga", "Ga", "Ga"], "cell": [[5.79, 0.0, 0.0], [-2.845791, 11.933369, 0.0], [0.0, 0.0, 3.022105]], "positions": [[0.161648, 1.794958, -0.0], [2.673943, 1.900248, -0.0], [0.14448, 6.068286, 0.0], [2.919222, 6.204329, 0.0], [0.187159, 9.857999, -0.0], [2.715973, 9.954465, -0.0], [4.26565, -0.07098, 1.511052], [1.460451, 3.779613, 1.511052], [4.383364, 3.977913, 1.511052], [-1.143533, 7.99454, 1.511052], [1.336253, 8.132094, 1.511052], [-1.394857, 11.852549, 1.511052], [2.978129, 4.076707, 0.0], [0.004261, 7.948561, 0.0], [1.295653, 1.781348, 1.511052], [1.540155, 10.031874, 1.511052], [4.304867, 0.977028, -0.0], [-1.437656, 10.811824, -0.0], [0.067707, 5.015073, 1.511052], [2.979221, 7.245262, 1.511052]]}}, {"material": "β-Al₀.₇₅Ga₁.₂₅O₃", "is_an_ordered_model_of_an_alloy": true, "strains_along_the_cell_vectors_in_the_plane_percent": [0.91, 1.51], "principal_strains_in_the_plane_percent": [0.77, 1.85], "strain_along_the_growth_percent": -1.28, "mean_bonds_A": {"Al–O": 1.942, "Ga–O": 1.996, "Ga–O in tetrahedra": 1.85}, "electronic_permittivity_r2scan": 3.47, "share_of_exact_exchange": 0.289, "orbitals_of_the_edges_r2scan": {"valence": {"O 2p": 0.985, "Ga 4p": 0.005}, "conduction": {"O 2s": 0.303, "O 2p": 0.054, "Al 3s": 0.13, "Ga 4s": 0.495, "Ga 4p": 0.017}}, "gap_eV": {"r²SCAN": 3.516, "HSE06": 4.652, "dielectric-dependent hybrid": 5.786, "that hybrid with spin–orbit coupling": 5.786}, "structure_before_relaxing_A": {"symbols": ["O", "O", "O", "O", "O", "O", "O", "O", "O", "O", "O", "O", "Al", "Al", "Al", "Ga", "Ga", "Ga", "Ga", "Ga"], "cell": [[5.79, 0.0, 0.0], [-2.845791, 11.933369, 0.0], [0.0, 0.0, 2.967731]], "positions": [[0.167344, 1.969006, 0.0], [2.767448, 2.064473, 0.0], [0.076518, 5.918951, 0.0], [2.867691, 6.014418, 0.0], [0.176761, 9.868896, 0.0], [2.776865, 9.964363, 0.0], [4.290587, 0.047733, 1.483866], [1.599656, 3.902212, 1.483866], [4.19976, 3.997679, 1.483866], [-1.255551, 7.93569, 1.483866], [1.344553, 8.031157, 1.483866], [-1.346378, 11.885636, 1.483866], [3.004371, 4.057345, 0.0], [-0.060162, 7.876024, 0.0], [1.362733, 1.909339, 1.483866], [1.581476, 10.02403, 1.483866], [4.346929, 1.074003, 0.0], [-1.40272, 10.859366, 0.0], [0.020176, 4.892681, 1.483866], [2.924033, 7.040688, 1.483866]]}, "structure_after_relaxing_A": {"symbols": ["O", "O", "O", "O", "O", "O", "O", "O", "O", "O", "O", "O", "Al", "Al", "Al", "Ga", "Ga", "Ga", "Ga", "Ga"], "cell": [[5.79, 0.0, 0.0], [-2.845791, 11.933369, 0.0], [0.0, 0.0, 2.952653]], "positions": [[0.22787, 1.969051, 0.0], [2.760593, 2.118313, 0.0], [0.066235, 5.956441, 0.0], [2.860421, 5.930687, 0.0], [0.140144, 9.810791, 0.0], [2.795626, 9.975372, 0.0], [4.295477, 0.054187, 1.476326], [1.605629, 3.874362, 1.476326], [4.150635, 4.013748, 1.476326], [-1.222506, 7.867391, 1.476326], [1.314787, 8.000142, 1.476326], [-1.33272, 11.979861, 1.476326], [2.968298, 4.063282, 0.0], [-0.049228, 7.835471, 0.0], [1.404014, 1.930538, 1.476326], [1.554434, 10.031765, 1.476326], [4.372045, 1.140069, 0.0], [-1.39665, 10.891279, 0.0], [-0.001157, 4.869408, 1.476326], [2.928144, 7.021532, 1.476326]]}}], "superlattice": {"thicknesses_A": {"β-Al₀.₇₅Ga₁.₂₅O₃": 10.3, "β-Al₀.₇₅In₀.₂₅GaO₃": 10.6}, "atoms_held": [2, 5, 9, 12, 16, 19, 22, 25, 29, 32, 36, 39, 44, 47, 50, 53, 58, 61, 64, 67, 71, 74, 78, 81, 85, 88, 93, 96, 100, 103, 107, 110, 113, 116, 121, 124, 127, 130, 135, 138], "structure_before_relaxing_A": {"symbols": ["O", "O", "O", "O", "O", "O", "O", "O", "O", "O", "O", "O", "O", "O", "O", "O", "O", "O", "O", "O", "O", "O", "O", "O", "O", "O", "O", "O", "O", "O", "O", "O", "O", "O", "O", "O", "O", "O", "O", "O", "O", "O", "Al", "Al", "Al", "Al", "Al", "Al", "Al", "Al", "Al", "Al", "Ga", "Ga", "Ga", "Ga", "Ga", "Ga", "Ga", "Ga", "Ga", "Ga", "Ga", "Ga", "Ga", "Ga", "Ga", "Ga", "Ga", "Ga", "O", "O", "O", "O", "O", "O", "O", "O", "O", "O", "O", "O", "O", "O", "O", "O", "O", "O", "O", "O", "O", "O", "O", "O", "O", "O", "O", "O", "O", "O", "O", "O", "O", "O", "O", "O", "O", "O", "O", "O", "O", "O", "In", "In", "In", "Al", "Al", "Al", "Al", "Al", "Al", "Al", "Al", "Al", "Al", "Al", "Ga", "Ga", "Ga", "Ga", "Ga", "Ga", "Ga", "Ga", "Ga", "Ga", "Ga", "Ga", "Ga", "Ga"], "cell": [[5.79, 0.0, 0.0], [-2.845791, 11.933369, 0.0], [0.0, 0.0, 20.911653]], "positions": [[0.22787, 1.969051, 0.0], [0.22787, 1.969051, 2.952653], [0.22787, 1.969051, 5.905306], [0.22787, 1.969051, 8.857959], [2.760593, 2.118313, 2.952653], [2.760593, 2.118313, 5.905306], [2.760593, 2.118313, 8.857959], [0.066235, 5.956441, 0.0], [0.066235, 5.956441, 2.952653], [0.066235, 5.956441, 5.905306], [0.066235, 5.956441, 8.857959], [2.860421, 5.930687, 2.952653], [2.860421, 5.930687, 5.905306], [2.860421, 5.930687, 8.857959], [0.140144, 9.810791, 0.0], [0.140144, 9.810791, 2.952653], [0.140144, 9.810791, 5.905306], [0.140144, 9.810791, 8.857959], [2.795626, 9.975372, 2.952653], [2.795626, 9.975372, 5.905306], [2.795626, 9.975372, 8.857959], [4.295477, 0.054187, 1.476326], [4.295477, 0.054187, 4.428979], [4.295477, 0.054187, 7.381632], [1.605629, 3.874362, 1.476326], [1.605629, 3.874362, 4.428979], [1.605629, 3.874362, 7.381632], [1.605629, 3.874362, 10.334285], [4.150635, 4.013748, 1.476326], [4.150635, 4.013748, 4.428979], [4.150635, 4.013748, 7.381632], [-1.222506, 7.867391, 1.476326], [-1.222506, 7.867391, 4.428979], [-1.222506, 7.867391, 7.381632], [-1.222506, 7.867391, 10.334285], [1.314787, 8.000142, 1.476326], [1.314787, 8.000142, 4.428979], [1.314787, 8.000142, 7.381632], [1.513071, 0.046492, 1.476326], [1.513071, 0.046492, 4.428979], [1.513071, 0.046492, 7.381632], [1.513071, 0.046492, 10.334285], [2.968298, 4.063282, 0.0], [2.968298, 4.063282, 2.952653], [2.968298, 4.063282, 5.905306], [2.968298, 4.063282, 8.857959], [-0.049228, 7.835471, 2.952653], [-0.049228, 7.835471, 5.905306], [-0.049228, 7.835471, 8.857959], [1.404014, 1.930538, 1.476326], [1.404014, 1.930538, 4.428979], [1.404014, 1.930538, 7.381632], [1.554434, 10.031765, 1.476326], [1.554434, 10.031765, 4.428979], [1.554434, 10.031765, 7.381632], [1.554434, 10.031765, 10.334285], [4.372045, 1.140069, 0.0], [4.372045, 1.140069, 2.952653], [4.372045, 1.140069, 5.905306], [4.372045, 1.140069, 8.857959], [-1.39665, 10.891279, 2.952653], [-1.39665, 10.891279, 5.905306], [-1.39665, 10.891279, 8.857959], [-0.001157, 4.869408, 1.476326], [-0.001157, 4.869408, 4.428979], [-0.001157, 4.869408, 7.381632], [2.928144, 7.021532, 1.476326], [2.928144, 7.021532, 4.428979], [2.928144, 7.021532, 7.381632], [2.928144, 7.021532, 10.334285], [0.161648, 1.794958, 11.845338], [0.161648, 1.794958, 14.867443], [0.161648, 1.794958, 17.889548], [2.673943, 1.900248, 11.845338], [2.673943, 1.900248, 14.867443], [2.673943, 1.900248, 17.889548], [2.673943, 1.900248, 0.0], [0.14448, 6.068286, 11.845338], [0.14448, 6.068286, 14.867443], [0.14448, 6.068286, 17.889548], [2.919222, 6.204329, 11.845338], [2.919222, 6.204329, 14.867443], [2.919222, 6.204329, 17.889548], [2.919222, 6.204329, 0.0], [0.187159, 9.857999, 11.845338], [0.187159, 9.857999, 14.867443], [0.187159, 9.857999, 17.889548], [2.715973, 9.954465, 11.845338], [2.715973, 9.954465, 14.867443], [2.715973, 9.954465, 17.889548], [2.715973, 9.954465, 0.0], [1.419859, 11.862389, 10.334285], [1.419859, 11.862389, 13.35639], [1.419859, 11.862389, 16.378495], [1.419859, 11.862389, 19.4006], [1.460451, 3.779613, 13.35639], [1.460451, 3.779613, 16.378495], [1.460451, 3.779613, 19.4006], [4.383364, 3.977913, 10.334285], [4.383364, 3.977913, 13.35639], [4.383364, 3.977913, 16.378495], [4.383364, 3.977913, 19.4006], [-1.143533, 7.99454, 13.35639], [-1.143533, 7.99454, 16.378495], [-1.143533, 7.99454, 19.4006], [1.336253, 8.132094, 10.334285], [1.336253, 8.132094, 13.35639], [1.336253, 8.132094, 16.378495], [1.336253, 8.132094, 19.4006], [-1.394857, 11.852549, 13.35639], [-1.394857, 11.852549, 16.378495], [-1.394857, 11.852549, 19.4006], [2.978129, 4.076707, 11.845338], [2.978129, 4.076707, 14.867443], [2.978129, 4.076707, 17.889548], [0.004261, 7.948561, 11.845338], [0.004261, 7.948561, 14.867443], [0.004261, 7.948561, 17.889548], [0.004261, 7.948561, 0.0], [1.295653, 1.781348, 10.334285], [1.295653, 1.781348, 13.35639], [1.295653, 1.781348, 16.378495], [1.295653, 1.781348, 19.4006], [1.540155, 10.031874, 13.35639], [1.540155, 10.031874, 16.378495], [1.540155, 10.031874, 19.4006], [4.304867, 0.977028, 11.845338], [4.304867, 0.977028, 14.867443], [4.304867, 0.977028, 17.889548], [-1.437656, 10.811824, 11.845338], [-1.437656, 10.811824, 14.867443], [-1.437656, 10.811824, 17.889548], [-1.437656, 10.811824, 0.0], [0.067707, 5.015073, 10.334285], [0.067707, 5.015073, 13.35639], [0.067707, 5.015073, 16.378495], [0.067707, 5.015073, 19.4006], [2.979221, 7.245262, 13.35639], [2.979221, 7.245262, 16.378495], [2.979221, 7.245262, 19.4006]]}, "structure_after_relaxing_A": {"symbols": ["O", "O", "O", "O", "O", "O", "O", "O", "O", "O", "O", "O", "O", "O", "O", "O", "O", "O", "O", "O", "O", "O", "O", "O", "O", "O", "O", "O", "O", "O", "O", "O", "O", "O", "O", "O", "O", "O", "O", "O", "O", "O", "Al", "Al", "Al", "Al", "Al", "Al", "Al", "Al", "Al", "Al", "Ga", "Ga", "Ga", "Ga", "Ga", "Ga", "Ga", "Ga", "Ga", "Ga", "Ga", "Ga", "Ga", "Ga", "Ga", "Ga", "Ga", "Ga", "O", "O", "O", "O", "O", "O", "O", "O", "O", "O", "O", "O", "O", "O", "O", "O", "O", "O", "O", "O", "O", "O", "O", "O", "O", "O", "O", "O", "O", "O", "O", "O", "O", "O", "O", "O", "O", "O", "O", "O", "O", "O", "In", "In", "In", "Al", "Al", "Al", "Al", "Al", "Al", "Al", "Al", "Al", "Al", "Al", "Ga", "Ga", "Ga", "Ga", "Ga", "Ga", "Ga", "Ga", "Ga", "Ga", "Ga", "Ga", "Ga", "Ga"], "cell": [[5.79, 0.0, 0.0], [-2.845791, 11.933369, 0.0], [0.0, 0.0, 20.911653]], "positions": [[0.214592, 1.88058, -0.022704], [0.23056, 1.951152, 2.938958], [0.22787, 1.969051, 5.905306], [0.22669, 1.897662, 8.858208], [2.759592, 2.112259, 2.942256], [2.760593, 2.118313, 5.905306], [2.754146, 2.090952, 8.851242], [0.091778, 6.014788, 0.001503], [0.064811, 5.963548, 2.949739], [0.066235, 5.956441, 5.905306], [0.08882, 6.010457, 8.839451], [2.853153, 5.938167, 2.942159], [2.860421, 5.930687, 5.905306], [2.865918, 5.955268, 8.889202], [0.158781, 9.824, -0.062972], [0.141502, 9.806345, 2.945217], [0.140144, 9.810791, 5.905306], [0.146484, 9.815597, 8.855367], [2.792245, 9.976195, 2.937413], [2.795626, 9.975372, 5.905306], [2.79165, 9.950824, 8.879617], [4.288079, 0.035056, 1.463534], [4.295477, 0.054187, 4.428979], [4.296529, 0.04567, 7.378306], [1.595676, 3.86935, 1.465857], [1.605629, 3.874362, 4.428979], [1.602597, 3.875066, 7.376083], [1.54239, 3.82821, 10.21812], [4.145178, 4.037043, 1.501416], [4.150635, 4.013748, 4.428979], [4.151953, 4.025532, 7.348152], [-1.225454, 7.889393, 1.459125], [-1.222506, 7.867391, 4.428979], [-1.226715, 7.878452, 7.380706], [-1.189613, 7.930431, 10.349497], [1.320975, 8.016374, 1.458786], [1.314787, 8.000142, 4.428979], [1.318497, 8.007377, 7.377392], [1.508433, 0.008493, 1.45027], [1.513071, 0.046492, 4.428979], [1.515087, 0.028158, 7.388453], [1.47997, -0.023525, 10.366186], [2.962743, 4.052294, 0.0475], [2.96578, 4.061881, 2.962872], [2.968298, 4.063282, 5.905306], [2.963441, 4.053488, 8.794158], [-0.050898, 7.846904, 2.94796], [-0.049228, 7.835471, 5.905306], [-0.039763, 7.875872, 8.851027], [1.394377, 1.896213, 1.451694], [1.404014, 1.930538, 4.428979], [1.400192, 1.906605, 7.38867], [1.566192, 10.030104, 1.440266], [1.554434, 10.031765, 4.428979], [1.557303, 10.03395, 7.38691], [1.562832, 10.032815, 10.37841], [4.346622, 1.081476, -0.044501], [4.370155, 1.126679, 2.93843], [4.372045, 1.140069, 5.905306], [4.356332, 1.114835, 8.869421], [-1.394567, 10.885606, 2.948741], [-1.39665, 10.891279, 5.905306], [-1.40241, 10.867197, 8.863531], [-0.00387, 4.89068, 1.462351], [-0.001157, 4.869408, 4.428979], [-0.002339, 4.883502, 7.38726], [2.930629, 7.022388, 1.457748], [2.928144, 7.021532, 4.428979], [2.927787, 7.023053, 7.384794], [2.951891, 7.121249, 10.325547], [0.17836, 1.866574, 11.84818], [0.161648, 1.794958, 14.867443], [0.163773, 1.845224, 17.897728], [2.688169, 1.928594, 11.853647], [2.673943, 1.900248, 14.867443], [2.684792, 1.917922, 17.886053], [2.753616, 2.083186, -0.015925], [0.099128, 6.000893, 11.826328], [0.14448, 6.068286, 14.867443], [0.104464, 6.01212, 17.922565], [2.89451, 6.176713, 11.886295], [2.919222, 6.204329, 14.867443], [2.894879, 6.17637, 17.859214], [2.861732, 5.961162, -0.052224], [0.166768, 9.836143, 11.887835], [0.187159, 9.857999, 14.867443], [0.17833, 9.84506, 17.904902], [2.752365, 9.955914, 11.925401], [2.715973, 9.954465, 14.867443], [2.712121, 9.976581, 17.878129], [2.754445, 9.969564, -0.099105], [1.434825, 11.950171, 10.342258], [1.421635, 11.869997, 13.353617], [1.419859, 11.862389, 16.378495], [1.423901, 11.88957, 19.404364], [1.477958, 3.783764, 13.34383], [1.460451, 3.779613, 16.378495], [1.536693, 3.822714, 19.521869], [4.262325, 3.992523, 10.129583], [4.379502, 3.957543, 13.335867], [4.383364, 3.977913, 16.378495], [4.254034, 4.001418, 19.610799], [-1.142184, 7.972469, 13.361849], [-1.143533, 7.99454, 16.378495], [-1.185196, 7.925134, 19.397942], [1.316432, 8.041504, 10.349274], [1.327996, 8.1201, 13.362237], [1.336253, 8.132094, 16.378495], [1.332674, 8.087855, 19.394193], [-1.388844, 11.880234, 13.370917], [-1.394857, 11.852549, 16.378495], [-1.365885, 11.911693, 19.383189], [3.002735, 4.085642, 11.790585], [2.978129, 4.076707, 14.867443], [3.000436, 4.075424, 17.93902], [-0.018952, 7.899577, 11.843701], [0.004261, 7.948561, 14.867443], [-0.012591, 7.911849, 17.906607], [-0.03559, 7.882875, -0.015386], [1.353162, 1.852915, 10.35598], [1.310124, 1.811194, 13.369138], [1.295653, 1.781348, 16.378495], [1.34381, 1.847774, 19.393327], [1.532878, 10.026507, 13.376212], [1.540155, 10.031874, 16.378495], [1.534076, 10.022696, 19.371598], [4.331676, 1.021922, 11.871697], [4.304867, 0.977028, 14.867443], [4.319818, 0.984537, 17.88482], [-1.419578, 10.841553, 11.865327], [-1.437656, 10.811824, 14.867443], [-1.435543, 10.823251, 17.897647], [-1.417057, 10.852971, -0.033898], [0.033707, 4.932388, 10.311758], [0.069084, 4.996125, 13.365217], [0.067707, 5.015073, 16.378495], [0.030968, 4.936056, 19.438461], [2.97358, 7.247356, 13.365248], [2.979221, 7.245262, 16.378495], [2.947687, 7.128737, 19.420652]]}}, "run_times": ["r²SCAN relaxation of a strained layer in the DFT code, 2 runs (20 atoms): 47 to 53 s each on 16 vCPUs (AMD EPYC, Intel Xeon).", "r²SCAN bands and permittivity of a strained layer in the DFT code, 2 runs (20 atoms): 137 to 155 s each on 16 vCPUs (Intel Xeon).", "r²SCAN, HSE06, dielectric-dependent hybrid and spin–orbit levels of a strained layer in the DFT code, 2 runs (20 atoms): 80 to 141 s each on 16 vCPUs (AMD EPYC).", "r²SCAN relaxation of the superlattice (140 atoms): 114 s on 16 vCPUs (AMD EPYC)."]}